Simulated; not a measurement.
{"formula": "VNiB2", "space_group": "Pnma", "property": "plasma frequency and Fermi velocity", "method": {"name": "r²SCAN", "program": "The DFT code and BoltzTraP2 26.3.1", "known_error": "In our tests on 28 metals, its plasma frequencies missed the measured ones by 13% in the median and were mostly too high, most of all in the magnets Fe and FeSn, at 1.7 and 2.6 times the measured."}, "notes": ["BoltzTraP2 interpolated the bands from 648 irreducible k-points. The sums over the Fermi surface are at 300 K, without spin–orbit coupling. The plasma frequency is Drude's, unscreened. All electrons are taken to have one mean free path λ, which isn't calculated. Correlations that make electrons heavier are left out."], "structure": {"cell": {"a": 5.802, "b": 3.014, "c": 7.829}, "sites": [["V", "4c", 0.1282, 0.25, 0.1287], ["Ni", "4c", 0.4967, 0.25, 0.8821], ["B", "4c", 0.161, 0.25, 0.8351], ["B", "4c", 0.2477, 0.25, 0.427]], "relaxed_in": "r²SCAN", "starting_structure": "a calculated one from the Alexandria database"}, "values": {"plasma_frequency_eV": 2.75, "rms_fermi_velocity_1e5_m_per_s": 2.65, "resistivity_times_mean_free_path_1e-16_ohm_m2": 18.5, "lowest_plasma_frequency_eV": 1.74, "highest_plasma_frequency_eV": 3.53, "resistivity_times_mean_free_path_along_best_axis_1e-16_ohm_m2": 11.9, "resistivity_times_mean_free_path_along_worst_axis_1e-16_ohm_m2": 40.9}, "ground_state": {"method": "r²SCAN", "program": "dft", "energy_above_hull_meV_per_atom": 83, "magnetic_order": "none"}, "notes_on_the_results": {"notes": ["The plasma frequency is 3.53 eV along a, 2.69 along b and 1.74 along c, with a root mean square of 2.75. On their own k-mesh, these sums have 0.35 states per eV and atom at the Fermi level.", "The resistivity times λ is 11.9 × 10⁻¹⁶ Ω m² along a, 18.9 along b and 40.9 along c, with a harmonic mean of 18.5."]}, "run_times": {"this_property": ["r²SCAN single point with band energies, 5 runs (16 atoms, 320 k-points): from 11 s (bands at 256 k-points) to 25 s (bands at 320 k-points) on 16 vCPUs (AMD EPYC), summing to 83 s.", "BoltzTraP2, band interpolation and Boltzmann transport, 3 runs (16 atoms, 8 bands): from 3 s (105 irreducible k-points) to 5 s (648 irreducible k-points) on 4 vCPUs (Intel Xeon), summing to 12 s.", "Together these used 23 vCPU-minutes."]}}